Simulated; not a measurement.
{"formula": "SrAgGa6", "space_group": "P4/mmm", "property": "relaxed structure and formation energy", "method": {"name": "r²SCAN", "program": "dft", "known_error": "On alloys and other crystals with few anions or none in our tests, it missed measured formation enthalpies by 0.05 eV per atom and volumes by 1.5% on average. Its competing phases and elements may have used one too. Put on one zero, their energies agreed within 0.13 meV per atom in nine of ten, but about one magnetic run in fifty ended in another state."}, "notes": ["A learned potential took the relaxation's first steps, and DFT finished it. No distortion of lower symmetry was looked for, except any that an order of spins or orbitals brings, so the crystal may be unstable against one.", "The hull is built from a list of measured and predicted phases of these elements, in the same method. Most of those were relaxed by a learned potential and then loosely by DFT, which in a few left the potential's cell as it was.", "In our tests the cohesive energies of 22 transition metals missed by 0.4 eV per atom on average, and a compound carries its elements' errors in proportion.", "The states at the Fermi level are averaged over about 0.1 eV.", "A label such as Ga1 counts that element's sites, in the structure's order.", "The formation energy is relative to fcc Sr (ferromagnetic in r²SCAN, unlike the real metal; the moments lower that metal by about 8 meV per Sr atom), fcc Ag and α-Ga.", "Our list of phases has no other structure of this formula, so none was compared."], "values": {"formation_energy_eV_per_atom": -0.292, "energy_above_hull_meV_per_atom": 9, "cohesive_energy_eV_per_atom": 3.0, "band_gap_eV": 0.0, "states_at_fermi_level_per_eV_per_atom": 0.26, "unenhanced_sommerfeld_coefficient_mJ_per_K2_per_mol_of_atoms": 0.61, "density_g_per_cm3": 6.29, "volume_Å3_per_atom": 20.27, "magnetic_order": "none", "dimensions_of_bonding": 3, "is_polar": false, "nearest_neighbours_Å": {"Ga–Ga": 2.49, "Ag–Ga": 2.65, "Sr–Ga": 3.43}, "neighbours": {"Sr": "16 Ga (8 at 3.43 and 8 at 3.45 Å)", "Ag": "8 Ga at 2.65 Å [cube]", "Ga1": "5 Ga (1 at 2.49 and 4 at 2.63 Å) and 4 Sr at 3.45 Å", "Ga2": "7 Ga (2 at 2.63, 1 at 2.72 and 4 at 3.22 Å), 2 Ag at 2.65 Å and 2 Sr at 3.43 Å"}, "shortest_distances_of_other_pairs_Å": {"Sr–Ag": 3.92}, "lowest_mixture_of_other_formulas": [{"formula": "SrGa4", "space_group": "I4/mmm", "share_of_atoms": 0.625, "formation_energy_eV_per_atom": -0.479, "structure_is_from": "the Materials Project"}, {"formula": "Ga", "share_of_atoms": 0.208}, {"formula": "Ag3Ga", "space_group": "R3", "share_of_atoms": 0.167, "formation_energy_eV_per_atom": -0.014, "structure_is_by_analogy": true}], "energy_above_that_mixture_meV_per_atom": 9}, "structure": {"cell": {"a": 4.548, "c": 7.84}, "sites": [["Sr", "1a", 0, 0, 0], ["Ag", "1b", 0, 0, 0.5], ["Ga", "2h", 0.5, 0.5, 0.1591], ["Ga", "4i", 0, 0.5, 0.3268]], "relaxed_in": "r²SCAN", "before_relaxation": {"source": "a calculated one from the Open Quantum Materials Database", "space_group": "P4/mmm", "cell": {"a": 4.58, "c": 7.963}, "sites": [["Sr", "1a", 0, 0, 0], ["Ag", "1b", 0, 0, 0.5], ["Ga", "2h", 0.5, 0.5, 0.1577], ["Ga", "4i", 0, 0.5, 0.3256]]}}, "notes_on_the_results": {"notes": ["The relaxed crystal is itself among the listed phases, one from OQMD.", "No moments survive from a start with parallel spins."]}, "run_times": {"relaxation_and_ground_state": ["The learned potential PET-MAD, first guess at the structure, which DFT may not use (8 atoms): 11 s on 4 vCPUs (Intel Xeon).", "r²SCAN single point, 4 runs (8 atoms): from 7 s (75 k-points, spin-polarised) to 15 s (192 k-points, spin-polarised, light settings) on 4 vCPUs (AMD EPYC), summing to 45 s.", "r²SCAN relaxation (8 atoms, 256 k-points, 5 steps): 14 s on 4 vCPUs (AMD EPYC).", "r²SCAN single point with band energies (8 atoms, 294 k-points, bands at 129 k-points): 23 s on 4 vCPUs (AMD EPYC).", "Together these used 6.2 vCPU-minutes."]}}